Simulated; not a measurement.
{"formula": "Ni2Pt3O8", "space_group": "C2/m", "property": "altermagnetism and spin splitting", "method": {"name": "r²SCAN+U (U = 2.4 eV on Ni)", "program": "dft", "known_error": "Its classing of a given order agreed with a second analysis for all 137 antiferromagnets in our tests, so it is as sure as the calculated order and structure."}, "notes": ["The values leave out spin–orbit coupling.", "The remaining notes are on the crystal's structure and ground state.", "In our tests on oxides of divalent Mn or Ni, the gap in r²SCAN with a U was mostly too narrow, by up to 1.8 eV.", "r²SCAN+U can choose the wrong magnetic order, or give one to a crystal that really has none."], "structure": {"cell": {"a": 9.309, "b": 6.033, "c": 5.273, "beta": 97.77}, "sites": [["Ni", "4i", 0.2978, 0, 0.9421], ["Pt", "2a", 0, 0, 0], ["Pt", "4h", 0, 0.2523, 0.5], ["O", "4i", 0.1078, 0, 0.355], ["O", "4i", 0.3894, 0, 0.6299], ["O", "8j", 0.1238, 0.2312, 0.8494]], "relaxed_in": "r²SCAN+U (U = 2.4 eV on Ni)", "starting_structure": "a calculated one from the Alexandria database"}, "values": {"is_altermagnet": false, "largest_spin_moment_within_a_sphere_μB": 1.65}, "ground_state": {"method": "r²SCAN+U", "program": "dft", "energy_above_hull_meV_per_atom": 52, "magnetic_order": "antiferromagnetic"}, "notes_on_the_results": {"notes": ["In the calculated order, spins are opposed in all of the Ni–Ni pairs at 3.23 Å and in all at 3.73 Å. The real crystal's pattern can be another.", "It isn't an altermagnet, since an inversion takes one spin's atoms to the other's, which makes the two spins' bands the same at every k-point. None of the orders that were searched is one."]}}